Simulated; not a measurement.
{"formula": "KPb2Cl5", "space_group": "Pbam", "property": "a calculation that gave no result", "of": "the electronic and static permittivities, Born charges and optical vibrations at Γ", "method": {"name": "the dielectric response, starting from the crystal as relaxed in B3LYP", "program": "our DFT code", "in_general": "Perturbation theory gives the electronic permittivity and Born charges, without dispersion corrections. Where it can't take the ground state's functional, the crystal is relaxed in another. Harmonic vibrations give the ions' part. Against measurements, r²SCAN's electronic permittivity was typically 5% off (HSE06's 2%), at worst 31% high or 66% low, and the top frequency 3%. Across 120 crystals, r²SCAN's static permittivity was typically 4% off below 20, and 21% above. Our DFT code gives the electrons' response and force constants. A repeat uses VASP. Our own scripts take slopes where VASP gives only forces or Berry phases, impose symmetry and sum rules, find the modes, and apply Gonze and Lee's formulas."}, "notes": ["Its times may leave out other runs that it had begun."], "structure": {"cell": {"a": 9.446, "b": 12.648, "c": 8.934}, "sites": [["K", "4g", 0.0937, 0.3291, 0], ["Pb", "4e", 0, 0, 0.2362], ["Pb", "4h", 0.0588, 0.6673, 0.5], ["Cl", "4f", 0, 0.5, 0.2854], ["Cl", "4g", 0.1811, 0.063, 0], ["Cl", "4h", 0.1602, 0.1097, 0.5], ["Cl", "8i", 0.1358, 0.7936, 0.2324]], "relaxed_in": "B3LYP", "starting_structure": "a measured one from the Crystallography Open Database"}, "notes_on_the_results": {"notes": ["It was stopped before it finished."]}, "run_times": {"this_calculation": ["Our DFT code, B3LYP DFPT Γ-point phonons with their ground state, unfinished (32 atoms, 4 k-points): 5.0 h on 16 vCPUs (Intel Xeon)."]}}